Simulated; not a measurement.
{"material": "amorphous InGaZnO₄", "defect": "Pt in place of In", "method": "These results are calculated by density functional theory, in the hybrid HSE06 unless a key names another functional. The film is modelled by 6 periodic cells, with no surface, which were chosen from 8 for a low energy and a wide gap. First the learned potential PET-MAD-S 1.6 quenched them from the melt at about 60 K/ps, with springs to keep hot anions from pairing. r²SCAN then aged each by keeping whichever of over 100 local disturbances lowered it, and r²SCAN+rVV10 relaxed it to zero stress. Plain r²SCAN then relaxed its atoms once more. Each site is a random In atom of a cell. The film only relaxes about the defect, and isn't melted or annealed with it, so an impurity that was there during growth may be bonded otherwise. Our plane-wave PAW DFT code relaxed each charge at fixed volume and spin, first in r²SCAN (500 eV) from distorted starts and from the neighbouring charges' structures, and then in HSE06 (450 eV) from the best of those, at the k-point (¼, ¼, ¼), with Γ too for the band edges. Spin–orbit coupling and zero-point motion are left out. Charged cells have Kumagai and Oba's correction, and vertical levels that of Gake et al., both in our own code, with the film's dielectric constants from perturbation theory in r²SCAN, at Γ in one to three of its cells.", "known_error": "In our tests, mostly on vacancies, H and main-group guests in oxides and nitrides, a site's thermodynamic level in HSE06 moved by 0.05 eV in VASP at the same structures (root mean square), by 0.2 in a cell four times as large, and by 0.2 with 60% more starts, which moved a mean of six sites by 0.1. Most hardly moved, and a few by 1 eV or more. Those starts moved HSE06's vertical levels by 0.4 eV, and formation energies in both HSE06 and r²SCAN by 0.2, apart from two sites in Si₃N₄. Where we compared them, HSE06's gaps of such cells lay from about 1.5 eV under measured ones (SiO₂ and AlN) to about 1 over (Nb₂O₅), so whether a level near an edge is in a real film's gap isn't settled.", "check_against_measurements": "In HSE06, eleven vertical levels in amorphous oxides were 0.9 eV from measured absorption, photoemission and detrapping energies (root mean square), which misses our bar of 0.6, though an absorption also has the attraction that these leave out. The error in a change was 1.2 eV, against 2.1 for predicting none. HSE06's thermodynamic levels in two silicate glasses failed against redox potentials in melts: under 80% of pairs were in order, and changes were worse than predicting none. A melt compensates each charge and these cells don't, and the errors follow the defect's charge, by about 1 eV for each unit.", "definitions": "A level is the Fermi level at which two relaxed charges are equal in energy, whatever barrier lies between them. A vertical level keeps the atoms of its first charge, and has no attraction between electron and hole. Each method's edges are its own highest filled and lowest empty levels of the same cell with nothing added. They can be tail states, and they and the film's own traps can lie on the miscoordinated atoms that a fast quench leaves. U is the level at which a charge gains an electron less that at which it loses one. It is given only at sites where every carrier is on or beside the defect, and the spin on the Pt changes in both steps with no bond between anions made or broken, so its mean needn't be the difference of the mean levels. A carrier counts as spread if under about half of it lies in a sphere of 15 atoms' volume. So small a cell can't hold a shallow, hydrogen-like state. A state with no unpaired electron is spin-restricted. Each method has its own state of each charge, which is the lowest that it found, except that one with a spread carrier has to be 0.7 eV lower to count, and one with a carrier trapped elsewhere 0.5 eV. Charges that weren't tried can be lower, as the film itself can trap further carriers. A bond is any contact within 0.45 Å of the covalent radii's sum that no third atom bridges at over 80°. Formation energies have the Fermi level at the method's own valence edge, and exchange atoms with fcc Pt and tetragonal In. They leave out what the glass itself gained, where undoing the defect shows a gain. If the Pt held all the change, its formal valence would be the charge plus 3.", "charges_tried": ["+1", "0", "−1", "−2", "−3"], "sites": 6, "levels": [{"charges": "+1/0", "above_valence_edge_in_hse06_ev": {"mean": 1.89, "standard_deviation": 0.61, "sites": 6}, "below_conduction_edge_in_hse06_ev": {"mean": 0.8, "standard_deviation": 0.62, "sites": 6}, "above_valence_edge_by_site_in_hse06_ev": [2.28, 1.24, 1.42, 2.53, 2.5, 1.37], "above_valence_edge_in_r2scan_ev": {"mean": 1.11, "standard_deviation": 0.59, "sites": 6}}, {"charges": "0/−1", "above_valence_edge_in_hse06_ev": {"mean": 2.39, "standard_deviation": 0.39, "sites": 6}, "below_conduction_edge_in_hse06_ev": {"mean": 0.3, "standard_deviation": 0.37, "sites": 6}, "above_valence_edge_by_site_in_hse06_ev": [2.81, 1.73, 2.29, 2.64, 2.61, 2.26], "above_valence_edge_in_r2scan_ev": {"mean": 1.61, "standard_deviation": 0.43, "sites": 6}, "notes_on_hse06": ["At 2 of the 6 sites it lies above the conduction edge, so charge −1 is at best metastable."]}, {"charges": "−1/−2", "above_valence_edge_in_hse06_ev": {"mean": 3.64, "standard_deviation": 0.32, "sites": 4}, "below_conduction_edge_in_hse06_ev": {"mean": -0.9, "standard_deviation": 0.26, "sites": 4}, "above_valence_edge_by_site_in_hse06_ev": [3.5, 3.25, null, 3.92, null, 3.88], "above_valence_edge_in_r2scan_ev": {"mean": 2.51, "standard_deviation": 0.29, "sites": 4}, "notes_on_hse06": ["At 4 of the 6 sites it lies above the conduction edge, so charge −2 is at best metastable.", "At 2 of the 6 sites there is no value, as a carrier is spread over the cell at charge −2."]}, {"charges": "−2/−3", "above_valence_edge_in_hse06_ev": {"mean": 2.86, "standard_deviation": 0.34, "sites": 4}, "below_conduction_edge_in_hse06_ev": {"mean": -0.13, "standard_deviation": 0.41, "sites": 4}, "above_valence_edge_by_site_in_hse06_ev": [2.55, 3.32, null, 2.67, null, 2.9], "above_valence_edge_in_r2scan_ev": {"mean": 1.97, "standard_deviation": 0.29, "sites": 4}, "notes_on_hse06": ["At 2 of the 6 sites neither charge is the lowest anywhere in the gap.", "At 2 of the 6 sites it lies above the conduction edge, so charge −3 is at best metastable.", "At 1 of the 6 sites there is no value, as a carrier is spread over the cell at charge −2.", "At 1 of the 6 sites there is no value, as a carrier is spread over the cell at charge −2 and −3."]}, {"charges": "−1/−3", "above_valence_edge_in_hse06_ev": {"mean": 3.44, "standard_deviation": 0.44, "sites": 5}, "below_conduction_edge_in_hse06_ev": {"mean": -0.71, "standard_deviation": 0.46, "sites": 5}, "above_valence_edge_by_site_in_hse06_ev": [3.03, 3.28, 4.19, 3.3, null, 3.39], "above_valence_edge_in_r2scan_ev": {"mean": 2.24, "standard_deviation": 0.17, "sites": 4}, "notes_on_hse06": ["At 5 of the 6 sites it lies above the conduction edge, so charge −3 is at best metastable.", "At 1 of the 6 sites there is no value, as a carrier is spread over the cell at charge −3."]}], "vertical_levels": [{"from_charge": "+1", "to_charge": "0", "above_valence_edge_in_hse06_ev": {"mean": 2.51, "standard_deviation": 0.26, "sites": 3}, "below_conduction_edge_in_hse06_ev": {"mean": 0.18, "standard_deviation": 0.26, "sites": 3}, "above_valence_edge_by_site_in_hse06_ev": [null, 2.32, 2.81, null, null, 2.4], "notes_on_hse06": ["At 3 of the 6 sites there is no value, as a carrier lay away from the defect, the orbital nearest the gap wasn't the defect's, the changed state wasn't found on it, or a calculation failed. The mean leaves such sites out.", "At 1 of the 6 sites it lies within the conduction band."]}, {"from_charge": "0", "to_charge": "+1", "above_valence_edge_in_hse06_ev": {"mean": 0.44, "standard_deviation": 0.35, "sites": 6}, "below_conduction_edge_in_hse06_ev": {"mean": 2.25, "standard_deviation": 0.34, "sites": 6}, "above_valence_edge_by_site_in_hse06_ev": [0.71, -0.13, 0.25, 0.78, 0.65, 0.37], "notes_on_hse06": ["At 1 of the 6 sites it lies within the valence band."]}, {"from_charge": "0", "to_charge": "−1", "above_valence_edge_in_hse06_ev": {"mean": 3.45, "standard_deviation": 0.4, "sites": 4}, "below_conduction_edge_in_hse06_ev": {"mean": -0.73, "standard_deviation": 0.33, "sites": 4}, "above_valence_edge_by_site_in_hse06_ev": [3.82, 2.89, 3.49, null, null, 3.59], "notes_on_hse06": ["At 4 of the 6 sites it lies within the conduction band.", "At 2 of the 6 sites there is no value, as a carrier lay away from the defect, the orbital nearest the gap wasn't the defect's, the changed state wasn't found on it, or a calculation failed. The mean leaves such sites out."]}, {"from_charge": "−1", "to_charge": "0", "above_valence_edge_in_hse06_ev": {"mean": 1.08, "standard_deviation": 0.34, "sites": 6}, "below_conduction_edge_in_hse06_ev": {"mean": 1.61, "standard_deviation": 0.27, "sites": 6}, "above_valence_edge_by_site_in_hse06_ev": [1.65, 0.67, 1.12, 1.14, 0.8, 1.07]}, {"from_charge": "−2", "to_charge": "−1", "above_valence_edge_in_hse06_ev": {"mean": 1.51, "standard_deviation": 0.23, "sites": 4}, "below_conduction_edge_in_hse06_ev": {"mean": 1.23, "standard_deviation": 0.26, "sites": 4}, "above_valence_edge_by_site_in_hse06_ev": [1.31, 1.58, null, 1.8, null, 1.32], "notes_on_hse06": ["At 2 of the 6 sites there is no value, as a carrier lay away from the defect, the orbital nearest the gap wasn't the defect's, the changed state wasn't found on it, or a calculation failed. The mean leaves such sites out."]}, {"from_charge": "−2", "to_charge": "−3", "above_valence_edge_in_hse06_ev": {"mean": 3.8, "standard_deviation": 0.31, "sites": 2}, "below_conduction_edge_in_hse06_ev": {"mean": -1.03, "standard_deviation": 0.31, "sites": 2}, "above_valence_edge_by_site_in_hse06_ev": [3.58, null, null, null, null, 4.02], "notes_on_hse06": ["At 2 of the 6 sites it lies within the conduction band.", "At 4 of the 6 sites there is no value, as a carrier lay away from the defect, the orbital nearest the gap wasn't the defect's, the changed state wasn't found on it, or a calculation failed. The mean leaves such sites out."]}, {"from_charge": "−3", "to_charge": "−2", "above_valence_edge_in_hse06_ev": {"mean": 1.83, "standard_deviation": 0.28, "sites": 5}, "below_conduction_edge_in_hse06_ev": {"mean": 0.89, "standard_deviation": 0.35, "sites": 5}, "above_valence_edge_by_site_in_hse06_ev": [1.61, 2.19, 2.04, 1.53, null, 1.8], "notes_on_hse06": ["At 1 of the 6 sites there is no value, as a carrier lay away from the defect, the orbital nearest the gap wasn't the defect's, the changed state wasn't found on it, or a calculation failed. The mean leaves such sites out."]}], "u_by_charge_in_hse06_ev": {"0": {"mean": 0.5, "standard_deviation": 0.34, "sites": 6}, "−1": {"mean": 1.28, "standard_deviation": 0.41, "sites": 4}, "−2": {"mean": -0.78, "standard_deviation": 0.58, "sites": 4}}, "states_in_hse06": [{"charge": "+1", "sites_by_where_its_carriers_lie": {"on or beside the defect": 6}, "sites_where_it_is_the_lowest_of_the_charges_tried_somewhere_in_the_gap": 6, "sites_by_unpaired_electrons": {"0": 5, "2": 1}, "sites_by_element_with_most_spin": {"Pt": 1}, "spin_on_the_added_Pt_where_the_state_has_unpaired_electrons": {"mean": 0.9, "sites": 1}, "bonds_of_the_added_Pt": {"O": {"mean_number": 5.3, "mean_length_angstrom": 2.0}}, "formation_energy_in_r2scan_ev": {"mean": 2.84, "standard_deviation": 0.66, "sites": 6}}, {"charge": "0", "sites_by_where_its_carriers_lie": {"on or beside the defect": 6}, "sites_where_it_is_the_lowest_of_the_charges_tried_somewhere_in_the_gap": 6, "sites_by_unpaired_electrons": {"1": 6}, "sites_by_element_with_most_spin": {"Pt": 5, "O": 1}, "spin_on_the_added_Pt_where_the_state_has_unpaired_electrons": {"mean": 0.6, "standard_deviation": 0.08, "sites": 6}, "bonds_of_the_added_Pt": {"O": {"mean_number": 4.8, "mean_length_angstrom": 2.06}}, "formation_energy_in_r2scan_ev": {"mean": 3.94, "standard_deviation": 0.46, "sites": 6}}, {"charge": "−1", "sites_by_where_its_carriers_lie": {"on or beside the defect": 6}, "sites_where_it_is_the_lowest_of_the_charges_tried_somewhere_in_the_gap": 4, "sites_by_unpaired_electrons": {"0": 6}, "bonds_of_the_added_Pt": {"O": {"mean_number": 4.0, "mean_length_angstrom": 2.03}, "In": {"mean_number": 0.2, "mean_length_angstrom": 2.75}}, "formation_energy_in_r2scan_ev": {"mean": 5.56, "standard_deviation": 0.57, "sites": 6}}, {"charge": "−2", "sites_by_where_its_carriers_lie": {"on or beside the defect": 4, "some spread over the cell": 2}, "sites_where_it_is_the_lowest_of_the_charges_tried_somewhere_in_the_gap": 0, "sites_by_unpaired_electrons": {"1": 4}, "sites_by_element_with_most_spin": {"Pt": 4}, "spin_on_the_added_Pt_where_the_state_has_unpaired_electrons": {"mean": 0.61, "standard_deviation": 0.09, "sites": 4}, "bonds_of_the_added_Pt": {"O": {"mean_number": 3.2, "mean_length_angstrom": 2.15}, "Zn": {"mean_number": 0.8, "mean_length_angstrom": 2.84}, "In": {"mean_number": 0.5, "mean_length_angstrom": 2.75}, "Ga": {"mean_number": 0.2, "mean_length_angstrom": 2.59}}, "formation_energy_in_r2scan_ev": {"mean": 8.01, "standard_deviation": 0.78, "sites": 4}}, {"charge": "−3", "sites_by_where_its_carriers_lie": {"on or beside the defect": 5, "some spread over the cell": 1}, "sites_where_it_is_the_lowest_of_the_charges_tried_somewhere_in_the_gap": 0, "sites_by_unpaired_electrons": {"0": 5}, "bonds_of_the_added_Pt": {"O": {"mean_number": 2.4, "mean_length_angstrom": 2.09}, "In": {"mean_number": 0.8, "mean_length_angstrom": 2.62}, "Zn": {"mean_number": 0.8, "mean_length_angstrom": 2.52}, "Ga": {"mean_number": 0.2, "mean_length_angstrom": 2.36}}, "formation_energy_in_r2scan_ev": {"mean": 9.98, "standard_deviation": 0.65, "sites": 4}}], "film": {"cells": 6, "atoms_in_a_cell": {"Ga": 15, "In": 15, "O": 60, "Zn": 15}, "atoms_of_all_its_cells_by_number_of_bonds_in_r2scan": {"Ga": {"4": 48, "5": 37, "6": 5}, "In": {"5": 43, "6": 47}, "O": {"2": 1, "3": 147, "4": 210, "5": 2}, "Zn": {"3": 1, "4": 60, "5": 28, "6": 1}}, "density_in_r2scan_rvv10_g_per_cm3": 6.09, "static_dielectric_constant_in_r2scan": 12.78, "electronic_dielectric_constant_in_r2scan": 4.14, "gap_in_hse06_ev": 2.69, "gap_in_r2scan_ev": 1.5, "cells_found_to_trap_one_hole_stably_with_nothing_added_in_hse06": "6 of 6", "level_of_that_hole_above_valence_edge_in_hse06_ev": {"mean": 0.62, "standard_deviation": 0.11, "sites": 6}, "cells_found_to_trap_one_electron_stably_with_nothing_added_in_hse06": "0 of 6"}, "run_times": ["a batch of r²SCAN relaxations in our DFT code, 152 runs (105 atoms): 16 to 880 s each on 16 vCPUs (AMD EPYC, Intel Xeon).", "a batch of r²SCAN single points in our DFT code, 6 runs (105 atoms): 10 to 14 s each on 16 vCPUs (AMD EPYC).", "a batch of HSE06 relaxations in our DFT code, 52 runs (105 atoms): 73 to 1,515 s each on 16 vCPUs (AMD EPYC).", "a batch of HSE06 single points in our DFT code, 12 runs (105 atoms): 35 to 1,307 s each on 16 vCPUs (AMD EPYC)."]}